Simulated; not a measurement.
{"formula": "Rb2MnSnO4", "space_group": "I-4", "property": "Bader charges", "method": {"name": "r²SCAN+U (U = 1.7 eV on Mn), with Bader's analysis of the density", "program": "our DFT code", "known_error": "In our tests on over 100 crystals, our DFT code's and VASP's mean charges of an element differed by 0.01 e in the median, and by about 0.3 e at most, in perchlorates, where our DFT code's match a calculation with all the electrons."}, "notes": ["A Bader charge is not an oxidation state: in a salt it's usually smaller, and in an alloy it also counts how the atoms share the space.", "Our own script averages the atoms' charges, and gives any maximum of the density on a bond between two like atoms of a non-metal or metalloid to those atoms.", "The values leave out spin–orbit coupling.", "The remaining notes are on the crystal's structure and ground state.", "In our tests on oxides of divalent Mn or Ni, the gap in r²SCAN with a U was mostly too narrow, by up to 1.8 eV.", "r²SCAN+U can choose the wrong magnetic order, or give one to a crystal that really has none."], "caution": "The crystal's structure or ground state is in some doubt; see the notes after the results.", "structure": {"cell": {"a": 6.108, "c": 7.983}, "sites": [["Rb", "2a", 0, 0, 0], ["Rb", "2c", 0, 0.5, 0.25], ["Mn", "2b", 0, 0, 0.5], ["Sn", "2d", 0, 0.5, 0.75], ["O", "8g", 0.1352, 0.2627, 0.6202]], "relaxed_in": "r²SCAN+U (U = 1.7 eV on Mn)", "starting_structure": "a calculated one from the Alexandria database"}, "values": {"mean_charges_e": {"Rb": 0.84, "Mn": 1.47, "Sn": 2.31, "O": -1.37}, "mean_basin_volumes_Å3": {"Rb": 25.1, "Mn": 13.0, "Sn": 13.9, "O": 18.0}}, "ground_state": {"method": "r²SCAN+U", "program": "our DFT code", "energy_above_hull_meV_per_atom": 30, "magnetic_order": "antiferromagnetic", "kind_of_order_is_decided_in_this_method": false}, "notes_on_the_results": {"notes": ["The remaining notes are on the crystal's structure and ground state.", "The magnetic order is undecided, since the lowest states are too close to rank with confidence.", "The gap depends on the order: in r²SCAN+U and on the same k-points, another state, with a net moment of 5.0 μB per formula unit, has a gap that is 0.31 eV narrower."]}, "run_times": {"this_property": ["Our DFT code, r²SCAN+U single point with Bader charges (16 atoms, 144 k-points, spin-polarised): 23 s on 16 vCPUs (AMD EPYC)."]}}